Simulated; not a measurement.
{"formula": "MgP", "space_group": "P4_2/mnm", "property": "relaxed structure and formation energy", "method": {"name": "r²SCAN", "program": "dft", "known_error": "On compounds other than oxides and halides in our tests, it missed measured formation enthalpies by 0.06 eV per atom and volumes by 1.6% on average. Its competing phases and elements may have used any of our builds. Put on one zero, their energies agreed within 0.13 meV per atom in nine of ten, but about one magnetic run in fifty ended in another state."}, "notes": ["A learned potential took the relaxation's first steps, and DFT finished it. No distortion of lower symmetry was looked for, except any that an order of spins or orbitals brings, so the crystal may be unstable against one.", "The hull is built from a list of measured and predicted phases of these elements, in the same method. Most of those were relaxed by a learned potential and then loosely by DFT, which in a few left the potential's cell as it was.", "The formation energy is relative to hcp Mg and black P (measured enthalpies usually start from red P or else from white P, which lies higher)."], "values": {"formation_energy_eV_per_atom": -0.642, "energy_above_hull_meV_per_atom": 76, "cohesive_energy_eV_per_atom": 3.19, "band_gap_eV": 0.9, "gap_is_direct": false, "least_direct_gap_eV": 1.65, "density_g_per_cm3": 2.03, "volume_Å3_per_atom": 22.56, "magnetic_order": "none", "dimensions_of_bonding": 3, "is_polar": false, "nearest_neighbours_Å": {"P–P": 2.23, "Mg–P": 2.58}, "neighbours": {"Mg": "4 P at 2.58 Å [MgP₄ tetrahedron, angles 103 to 113°]", "P": "1 P at 2.23 Å and 4 Mg at 2.58 Å"}, "shortest_distances_of_other_pairs_Å": {"Mg–Mg": 3.21}, "lowest_mixture_of_other_formulas": [{"formula": "Mg3P2", "space_group": "Ia-3", "share_of_atoms": 0.75, "formation_energy_eV_per_atom": -0.824, "structure_is_from": "the Materials Project"}, {"formula": "MgP4", "space_group": "P2_1/c", "share_of_atoms": 0.25, "formation_energy_eV_per_atom": -0.399, "structure_is_from": "the Materials Project"}], "energy_above_that_mixture_meV_per_atom": 76}, "structure": {"cell": {"a": 5.305, "c": 6.412}, "sites": [["Mg", "4d", 0, 0.5, 0.25], ["P", "4f", 0.1488, 0.1488, 0]], "relaxed_in": "r²SCAN", "before_relaxation": {"source": "a calculated one from the Alexandria database", "space_group": "P4_2/mnm", "cell": {"a": 5.325, "c": 6.454}, "sites": [["Mg", "4d", 0, 0.5, 0.25], ["P", "4f", 0.1485, 0.1485, 0]]}}, "notes_on_the_results": {"notes": ["Through its 4 P, Mg shares edges with 2 Mg, and corners with 8 Mg (Mg–P–Mg 93 to 146°).", "Another structure of this formula, one built by analogy with a form of CaP, in space group P-62m, lies 76 meV per atom above the crystal.", "No moments survive from a start with parallel spins.", "The band gap is indirect, from A to a point near k = (0.25, 0.25, 0). The least direct gap lies at a point near k = (0.32, 0.32, 0). Here k is in the reciprocal axes of the conventional cell.", "At its size, the gap in r²SCAN is typically 20 to 40% too narrow, by our tests, and can be under half the real one."]}, "run_times": {"relaxation_and_ground_state": ["The learned potential PET-MAD, first guess at the structure, which DFT may not use (8 atoms): 14 s on 4 vCPUs (AMD EPYC).", "r²SCAN single point, 2 runs (8 atoms): 10 s (54 k-points, spin-polarised) and 10 s (200 k-points) on 4 vCPUs (AMD EPYC).", "r²SCAN relaxation (8 atoms, 54 k-points, 5 steps): 7 s on 4 vCPUs (AMD EPYC).", "r²SCAN single point with band energies, 6 runs (8 atoms, 54 k-points): from 5 s to 9 s (both of those: bands at 6 k-points) on 4 vCPUs (AMD EPYC), summing to 42 s.", "Together these used 5.5 vCPU-minutes."]}}